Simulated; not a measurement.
{"formula": "Cu2HgGeS4", "space_group": "Pmn2_1", "property": "surface energy and band edges", "of": {"face": "(1 1 0)", "termination": "HgS, with CuS at 0.39 Å beneath it as cut"}, "method": {"name": "r²SCAN on a slab, with HSE06 for the band edges that are marked so", "program": "dft", "known_error": "In our tests on ten faces, ionisation energies were on average 0.4 eV off in HSE06 and 0.8 in r²SCAN, and up to 1.1 and 1.7 too low (MgO), and seven faces' affinities 0.3 and 0.4 eV off on average, and up to 0.9 and 1.2; the surface energy is untested."}, "notes": ["The cut breaks 6.3 Cu–S (2.30 to 2.31 Å) and 3.1 Hg–S (2.59 Å) bonds per nm², for the two new faces together.", "The slab is bare and stoichiometric. A learned potential (PET-OMat) chose its cut and starting positions, from which r²SCAN relaxed it, with its middle held. A reconstruction may have been missed.", "The remaining notes are on the crystal's structure and ground state.", "The ground state's two gaps alone don't show whether spin–orbit coupling has inverted the bands.", "r²SCAN puts Cu's and Ag's filled d levels too high, so such a compound's gap is typically 0.6 to 1.1 eV too narrow, and can close."], "caution": "Some of these results are doubtful; see the notes after them.", "structure": {"cell": {"a": 7.704, "b": 6.544, "c": 6.316}, "sites": [["Cu", "4b", 0.2495, 0.1698, 0], ["Hg", "2a", 0, 0.3448, 0.4947], ["Ge", "2a", 0, 0.6776, 0.0033], ["S", "2a", 0, 0.3432, 0.091], ["S", "2a", 0, 0.7088, 0.6479], ["S", "4b", 0.2297, 0.8446, 0.1382]], "relaxed_in": "r²SCAN", "starting_structure": "a calculated one from the Materials Project", "slab": {"atoms": 80, "thickness_A": 24.9, "surface_cell": {"a": 6.32, "b": 10.11, "gamma": 90.0}}}, "values": {"surface_energy_J_per_m2": 0.26, "ionisation_energy_eV": 4.92, "electron_affinity_eV": 4.56, "ionisation_energy_hse06_eV": 5.51, "electron_affinity_hse06_eV": 4.32, "gap_at_face_eV": 0.36, "tensile_surface_stress_averaged_over_directions_N_per_m": -0.4, "outer_atoms_move_out_from_slab_middle_A": {"Hg": -0.47, "S": 0.04}}, "ground_state": {"method": "r²SCAN", "program": "dft", "energy_above_hull_meV_per_atom": 1, "magnetic_order": "none"}, "notes_on_the_results": {"notes": ["The values leave out spin–orbit coupling, which takes the crystal's gap from 0.36 to 0.34 eV, and can move both band edges. If it inverts the bands, the real face may have states that cross the gap."]}, "run_times": {"this_property": ["The learned potential PET-OMat, first guess at the structure, which DFT may not use (16 atoms): 8 s on 4 vCPUs (AMD EPYC).", "The learned potential PET-OMat, screening and relaxations of candidate slabs, 3 runs (at most 128 atoms): from 80 s (1 face) to 8.2 min (14 faces) on 16 vCPUs (AMD EPYC), summing to 12 min.", "r²SCAN relaxation in a fixed cell, 6 runs (cell with vacuum): from 31 s (32 atoms, 12 k-points, 5 steps) to 3.2 min (96 atoms, 8 k-points, 6 steps) on 16 vCPUs, summing to 9.0 min.", "r²SCAN single point, 8 runs (cell with vacuum): from 25 s (48 atoms, 6 k-points) to 2.4 min (96 atoms, 10 k-points) on 16 vCPUs, summing to 8.1 min.", "r²SCAN single point, 4 runs: from 35 s (16 atoms, 105 k-points) to 42 s (32 atoms, 9 k-points, cell with vacuum) on 4 vCPUs (AMD EPYC), summing to 2.6 min.", "r²SCAN single point with band energies, 3 runs (cell with vacuum): from 67 s (48 atoms, 20 k-points, bands at 16 k-points) to 5.3 min (96 atoms, 10 k-points, bands at 14 k-points) on 16 vCPUs (AMD EPYC), summing to 8.4 min.", "r²SCAN single point with band energies, 2 runs (16 atoms, bands at 1 k-point): 21 s (54 k-points) and 24 s (64 k-points) on 4 vCPUs (AMD EPYC).", "HSE06 single point with band energies (16 atoms, 54 k-points, bands at 1 k-point): 49 s on 16 vCPUs (Intel Xeon).", "HSE06 single point, 2 runs (cell with vacuum): 9.3 min (32 atoms, 9 k-points) and 2.3 h (48 atoms, 6 k-points) on 16 vCPUs.", "HSE06 single point (64 atoms, 3 k-points, cell with vacuum): 15 min on 32 vCPUs (AMD EPYC).", "Together these used 57 vCPU-hours.", "These runs were for 3 cuts of its faces together."]}}